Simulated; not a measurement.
{"formula": "La3AgSiS7", "space_group": "P6_3", "property": "point defect", "of": {"defect": "Mg on La's site"}, "method": {"name": "r²SCAN supercell at one k-point, searched from several starting structures in PBEsol, corrected for its size, and set against HSE06's band edges", "program": "VASP 6.6.1, with our DFT code for the band edges and the permittivity, and pydefect 0.10.1 for the correction", "known_error": "Twenty-four acceptors' levels were 0.26 eV from measured ones on average, and mostly too deep; formation energies were 0.5 eV off for Schottky and Frenkel pairs, nearly all in halides, and a like calculation of neutral oxygen vacancies was 0.8 eV off."}, "notes": ["Charges from +1 to −1 were calculated, in a supercell of 48 atoms whose images lie 10.5 Å apart. There, at one mean-value k-point, away from Γ, VASP relaxed nine defect structures with PBEsol, and then, with r²SCAN, the best at each charge that the defect held. A relaxation stops, often at its first step in the second functional, once it is predicted to gain under 4 meV more in the first or 8 meV in the second, and that gain is counted. One that runs out of steps may have up to 50 meV left. The size correction (after Kumagai and Oba) uses a static permittivity of 14.9 to 15.6 by axis.", "This Mg has no valence electron left to give once the defect's charge is −1, so at +1 the further holes are on the host's atoms. Only the nearest neighbours are listed, so longer bonds may be left out. HSE06 often makes so wide a gap too narrow, by a few tenths of an eV or, in the widest, by over 2 eV, so levels may lie further from one edge or both than is given, and one just inside the true gap may be missed. The edges' error also passes into the formation energies of charged states, and of those with a shallow or localised carrier.", "The remaining notes are on the crystal's structure and ground state.", "r²SCAN puts Cu's and Ag's filled d levels too high, so such a compound's gap is typically 0.6 to 1.1 eV too narrow, and can close."], "caution": "Some of these results are doubtful; see the notes after them.", "structure": {"cell": {"a": 10.497, "c": 5.817}, "sites": [["Ag", "2a", 0, 0, 0], ["La", "6c", 0.121, 0.3596, 0.0363], ["Si", "2b", "1/3", "2/3", 0.6251], ["S", "2b", "1/3", "2/3", 0.2638], ["S", "6c", 0.0868, 0.2637, 0.5243], ["S", "6c", 0.1194, 0.5935, 0.7659]], "relaxed_in": "r²SCAN", "starting_structure": "a measured one from the Crystallography Open Database"}, "values": {"host_band_gap_eV": 2.8, "stable_charges": [1, -1], "further_charges_may_be_stable": true, "transition_levels": [{"charges": "+1/-1", "above_valence_band_eV": 0.62, "below_conduction_band_eV": 2.18}], "formation_energy_with_fermi_level_at_valence_band_top_eV": {"+1": 1.32, "-1": 2.56}, "formation_energy_with_fermi_level_in_mid_gap_eV": 1.16, "growth_for_these_energies": {"favours_the_defect": "most", "chemical_potentials_from_elements_at_0_K_eV": {"Mg": -3.35, "La": -6.5}, "in_equilibrium_with": ["solid AgS₂ (structure by analogy)", "solid MgS from the Materials Project", "solid Mg₂SiS₄ from the Materials Project"]}}, "ground_state": {"method": "r²SCAN", "program": "our DFT code", "energy_above_hull_meV_per_atom": 0, "magnetic_order": "none"}, "notes_on_the_results": {"notes": ["Aligned by the mean electrostatic potential, HSE06's valence-band top lies 0.38 eV below r²SCAN's, and its conduction-band bottom 0.16 eV above r²SCAN's, whose gap is 2.26 eV with the supercell's settings. Unless it is said below, a deep level stays put while those edges move, so its depth changes by that edge's shift.", "The level (+1/−1) is where those two charges cross, but the charge 0 may be stable between them, since the search for a trapped hole found only one that has at most a quarter of its orbital on any one atom, and whose depth this method can't give. Such a carrier can still be a small polaron that one atom shares with its neighbours. By r²SCAN or r²SCAN+rVV10, with the self-interaction taken out, most that we examined had over two thirds of their orbital on seven atoms. The charge of +1 may not be stable at all, since the state at a charge of 0 may lie lower.", "At a charge of −1, it has 4 S at 2.51 to 2.61 Å and 1 Ag at 3.23 Å, where La had 8 S at 2.92 to 3.15 Å and 1 Ag at 3.33 Å (of which 4 S are now 3.47 to 3.84 Å away), and lies 0.8 Å off the site. At a charge of +1, it has 5 S at 2.46 to 2.91 Å and 1 Ag at 3.41 Å, where La had 8 S at 2.92 to 3.15 Å and 1 Ag at 3.33 Å (of which 3 S are now 3.51 to 3.93 Å away), and lies 0.8 Å off the site, and one S atom has moved 0.9 Å towards the defect's site.", "Much of the conduction-band bottom lies on La, whose 4f levels r²SCAN misplaces, so the defect's levels are less sure than usual.", "These further numbers aren't settled. A state at a charge of 0 isn't counted, since a carrier might trap itself more deeply. If it is counted, then by r²SCAN's own states, at +1, 0 and −1, the metastable (0/−1) lies 0.35 eV above the valence-band top. A carrier in a wide orbital is counted from its band edge there, and moves with it from r²SCAN to HSE06. The energy of a hole in a wide orbital depends on the cell. At its one k-point, the perfect crystal's highest filled level lies 0.09 eV below the valence-band top. At a charge of 0 the search for a trapped hole found one that is bound by 0.54 eV, but only 24% of it lies on its leading atom. The distortion that traps the hole costs 0.33 eV, so that its light would peak at 1.93 eV.", "With the Fermi level less than 0.24 eV below the conduction-band bottom its energy is below zero, so it would form until it had pushed the Fermi level back."]}, "run_times": {"this_property": ["Our DFT code, r²SCAN single point (24 atoms, 36 k-points): 22 s on 4 vCPUs (AMD EPYC).", "Our DFT code, HSE06 single point with band energies (24 atoms, 36 k-points, bands at 2 k-points): 3.0 min on 32 vCPUs (AMD EPYC).", "Our DFT code, r²SCAN single point with band energies (24 atoms, 45 k-points, bands at 4 k-points): 31 s on 4 vCPUs (AMD EPYC).", "Our DFT code, r²SCAN DFPT Γ-point phonons, permittivity and Born charges with their ground state (24 atoms, 45 k-points, further k-points of its own for the field's response): 2.6 min on 16 vCPUs (AMD EPYC).", "pydefect, finite-size charge corrections, 17 runs: 2 to 4 s each on 4 vCPUs (AMD EPYC), summing to 40 s.", "Its runs, timed or not, include those on the perfect crystal, and any on an element, but not those behind its hull of competing phases."]}}